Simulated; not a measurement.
{"kind": "the pinning of a ferroelectric domain wall by a point defect", "material": "ZnO", "phase": "wurtzite (P6₃mc), whose non-polar parent has flat hexagonal layers. That phase is assumed, and needn't be the stable one, nor switch in practice", "condition": "on its own relaxed lattice", "wall": "180° wall on (21-30), an IDB* with a kink every 2½ cells, whose step moves those kinks", "defect": "In in place of Zn, with a charge of +1", "site": "at (0.333, 0.667, 0) of the non-polar parent's cell", "method": "Plane-wave PAW DFT at 0 K, with no applied field and no zero-point energy, in our DFT code, whose builds are named with the runs below. The main method is r²SCAN+rVV10, on whose forces the structures were relaxed. The periodic cell has 216 sites and two walls, and is 29 Å long. Its vectors are held at the clean cell's, midway through a step. The defect repeats every 8.5 Å along the wall, one to 89 Å², and every energy is for that area. A uniform background balances its charge, with no correction. Its images make a charged sheet, whose field can attract a wall that is more polarisable than a domain. One wall was put at 8 places, 1.1 Å apart. At each, the defect began on its own site, wherever the switching had carried that, and its diffusion wasn't searched. Deep in a domain the defect lies 8.8 Å or more from either wall. Each time DFT relaxed it, the learned potential PET-MAD then relaxed 11 shaken copies, and DFT tried the lowest other forms that it found, and those from the wall's other places, if any. A wall's stated distance leaves out any slide or lean of under a fifth of a step. At its lowest place, the host's moves and any empty site count from a clean cell whose wall lies only about there, which can shift them by 0.1 Å or more. A climbing elastic band joins each place to the next. It began on the clean wall's path, and on another too where PET-MAD found a lower one from other orders of the moving rows. The values in r²SCAN, PBEsol, LDA and HSE06 are single points on the main method's structures, stretched to each one's own lattice, which tend to agree better than separate relaxations would. Our DFT code's energies are on a shifted 2×2×1 k-mesh, at a cutoff of 540 eV (510 in HSE06). Its search for lower electronic states was on for each of those points, which were closed shells, without spin.", "numerical_checks": "For 55 cases in AlN, GaN and ZnO, a cell of 1.5 or 2 times the area, with longer columns, changed 54 bindings by 0.012 eV on average (7% of their mean size, and 0.15 eV at most, though some under 0.04 eV rose by half or more), and one by 0.22 eV, or 46% (GaN's N vacancy with a charge of +3, which took another form in the wider cell). But the barrier through the defect, less the clean wall's, fell in 46 of the 47 that have one, on average by about 100% of its mean size, and in nine enough to change its sign. For three defects in PbTiO₃, at 2.25 times the area, those two changes were 27% and 87%. For six at HfO₂'s Pbca wall, at twice the area, they were 7% and 104%, and for a charged vacancy the second changed sign. At another of HfO₂'s (010) walls three bindings fell by 8 to 38%, most for a charged vacancy that had held the wall partway through a step. So barriers, and such bindings, hold only for the cell that is named. Other walls of fluorites, and the niobates, hadn't been compared so. In 16 cases VASP's bindings on the same structures differed by 4% on average. Three times as many shaken copies changed none of 15 defects in AlN, HfO₂ and PbTiO₃ by over 1 meV, but shakes can miss a lower form altogether. Only fluorites can have had such starts, and the method says if they did. ", "series": ["The 180° wall on (21-30), an IDB* with a kink every 2½ cells, whose step moves those kinks, in ZnO, on its own relaxed lattice, with a defect at (0.333, 0.667, 0) of the non-polar parent's cell, in a supercell of 216 sites, changing the defect"], "lab_check": "No measured barrier or binding energy was found, nor any directly measured wall energy, so those are unchecked. The main method met five of six marks on walls' structure and gap, which were set beforehand. At GaN's (10-10) wall one domain's Ga layers lie 7.5 pm along c from the other's N layers, against a measured 8 ± 1 (7% less), and the wall expands by 4.7 pm, against 0 ± 4, which is the miss (1.7% of the planes' spacing; Labat et al., doi:10.1021/acsnano.5b03857). That plane is lower than (11-20), as is seen. The gap there is unchanged within 0.4%, where luminescence suggests a fall of 0.55% (arXiv:1607.04036). That met its mark only barely, so small changes of a gap shouldn't be trusted. In GaN with 31% Sc, the steps between facing columns are 2% larger for the metals, and 15% smaller for N, than those imaged in a film that its authors modelled at that share (arXiv:2312.08645).", "frame": "The wall lies in the xy plane, with the domain A above it and B below, and a step moves it upwards, so that B grows. From the non-polar parent, A's cations are shifted against its anions towards +x, and B's towards −x, and at a 90° wall both towards +z as well. A row is a line of atoms along x.", "meanings": "The binding energy is how far the lowest of the wall's places lies below the defect deep in the domain that it prefers. It's about zero or negative for a defect that repels the wall. The highest climb is the largest rise from any place to a later one as the wall passes, where steps beyond those calculated are taken to have the clean barrier.", "binding_energy_eV": {"r²SCAN+rVV10": 0.034, "r²SCAN": 0.029, "PBEsol": 0.026, "LDA": 0.029, "HSE06": 0.025}, "energy_deep_in_B_less_that_deep_in_A_eV": {"r²SCAN+rVV10": 0.0, "r²SCAN": 0.0, "PBEsol": 0.0, "LDA": 0.001, "HSE06": 0.0}, "clean_wall's_barrier_eV": {"r²SCAN+rVV10": 0.491, "r²SCAN": 0.486, "PBEsol": 0.482, "LDA": 0.524, "HSE06": 0.486}, "barrier_of_the_step_through_the_defect_upwards_and_downwards_eV": {"r²SCAN+rVV10": [0.236, 0.237], "r²SCAN": [0.239, 0.24], "PBEsol": [0.243, 0.245], "LDA": [0.27, 0.271], "HSE06": [0.255, 0.258]}, "highest_climb_to_pass_the_defect_upwards_and_downwards_eV": {"r²SCAN+rVV10": [0.525, 0.53], "r²SCAN": [0.515, 0.527], "PBEsol": [0.508, 0.517], "LDA": [0.554, 0.556], "HSE06": [0.524, 0.55]}, "agreement": "The methods agree on the sign of the defect's binding energy to the wall, and span 26% of the largest value. The methods agree on the sign of the barrier of the step through the defect, as the mean of its two directions, less the clean wall's, and span 10% of the largest value. The methods agree on the sign of the highest climb to pass the defect, in the harder direction, less the clean wall's barrier, and span 50% of the largest value.", "as_the_wall_passes": {"states": ["defect deep in A", "wall 3.5 Å below the defect", "top of band 1", "wall 2.5 Å below the defect", "top of band 2", "wall 1.4 Å below the defect", "top of band 3", "wall 0.3 Å below the defect", "top of band 4", "wall 0.7 Å above the defect", "top of band 5", "wall 1.8 Å above the defect", "top of band 6", "wall 2.8 Å above the defect", "top of band 7", "wall 3.9 Å above the defect", "defect deep in B"], "energies_eV": {"r²SCAN+rVV10": [0.0, 0.019, 0.496, 0.007, 0.473, 0.0, 0.493, -0.033, 0.203, -0.034, 0.438, -0.03, 0.48, -0.002, 0.487, 0.009, 0.0], "r²SCAN": [0.0, 0.018, 0.492, 0.007, 0.47, 0.01, 0.499, -0.02, 0.219, -0.022, 0.436, -0.029, 0.476, -0.003, 0.482, 0.008, 0.0], "PBEsol": [0.0, 0.015, 0.486, 0.006, 0.468, 0.008, 0.491, -0.021, 0.223, -0.022, 0.436, -0.026, 0.471, -0.002, 0.476, 0.006, 0.0], "LDA": [0.0, 0.016, 0.527, 0.007, 0.506, 0.002, 0.527, -0.029, 0.242, -0.029, 0.475, -0.026, 0.513, -0.001, 0.518, 0.007, 0.001], "HSE06": [0.0, 0.018, 0.496, 0.009, 0.477, 0.035, 0.524, 0.006, 0.261, 0.003, 0.442, -0.026, 0.478, -0.003, 0.483, 0.007, 0.0]}}, "in_r²SCAN+rVV10": {"clean_wall_energy_mJ_per_m2": 209, "single_domain": {"lattice_Å": {"a": 3.226, "c": 5.195}, "change_of_polarisation_as_the_wall_passes_by_Berry_phases_µC_per_cm2": 170.3}, "deep_in_A": {"In in place of Zn": {"distances_to_the_nearest_counter_ions_Å": [2.05, 2.05, 2.05, 2.07, 3.1], "Bader_charge": 1.84}, "furthest_move_of_a_host_atom": "O, by 0.13 Å"}, "deep_in_B": {"In in place of Zn": {"distances_to_the_nearest_counter_ions_Å": [2.05, 2.05, 2.05, 2.07, 3.1], "Bader_charge": 1.84}, "furthest_move_of_a_host_atom": "O, by 0.13 Å"}, "at_the_lowest_of_the_wall's_places": {"In in place of Zn": {"distances_to_the_nearest_counter_ions_Å": [2.03, 2.04, 2.05, 2.14, 2.81], "Bader_charge": 1.85}, "furthest_move_of_a_host_atom": "O, by 0.20 Å"}}, "from_the_last_filled_level_to_the_first_empty_one_on_the_k-mesh_deep_in_A_deep_in_B_and_at_the_lowest_place_eV": {"about": "The charged sheet bends the bands across this cell, which can narrow these by 1 eV or more, and in a squat cell its images can widen them. So they're neither the crystal's gap nor a lone defect's level.", "r²SCAN+rVV10": [1.74, 1.74, 1.72], "HSE06": [2.9, 2.9, 2.86], "with_the_walls_and_no_defect": {"r²SCAN+rVV10": 2.1, "HSE06": 3.34}}, "structure_in_r²SCAN+rVV10": {"about": "The atoms within 3.9 Å of the defect at the lowest of the wall's places, in Å from it.", "atoms": ["In 0.000 0.000 0.000", "O 0.449 1.947 0.374", "O 0.466 -0.653 -1.879", "O -0.124 -1.308 1.575", "O -2.138 -0.022 -0.009", "O 2.809 -0.027 0.009", "Zn -2.194 -1.296 1.532", "Zn 2.475 -0.647 -1.840", "Zn 2.532 1.878 0.373", "Zn -0.213 3.105 -1.082", "Zn -0.218 -2.493 -2.185", "Zn -0.219 0.621 -3.264", "Zn -2.809 1.794 0.328", "Zn 0.457 -3.136 1.172", "Zn -2.832 -0.636 -1.771", "Zn 0.501 2.453 2.306", "Zn 0.495 -0.643 3.346", "Zn 3.027 -1.297 1.536", "O 0.404 -3.626 -0.725", "O 0.420 2.418 -2.805", "O -0.149 1.181 3.600", "O -2.177 3.010 -1.055", "O -2.179 0.577 -3.162"]}, "run_times": ["r²SCAN+rVV10 relaxation of the unit cell in our DFT code, with starts or steps proposed by the learned potential PET-MAD, and its Berry phases (4 atoms): 22 s on 8 vCPUs (AMD EPYC).", "r²SCAN+rVV10 relaxations and elastic bands of a clean wall in our DFT code, with starts or steps proposed by the learned potential PET-MAD (108 atoms): 1,025 s on 8 vCPUs (AMD EPYC).", "r²SCAN+rVV10 single points in our DFT code, with a search for lower electronic states (108 atoms): 145 s on 8 vCPUs (AMD EPYC).", "r²SCAN+rVV10 relaxations and elastic bands of the clean wall in the defect's cell, in our DFT code, with starts or steps proposed by the learned potential PET-MAD (216 atoms): 2,469 s on 32 vCPUs (AMD EPYC).", "r²SCAN+rVV10 relaxations of the defect with the wall at one place, in our DFT code, with starts or steps proposed by the learned potential PET-MAD, 10 runs (216 atoms): 133 to 306 s each on 16 vCPUs (AMD EPYC, Intel Xeon).", "r²SCAN+rVV10 relaxations in our DFT code, where the defect's forms at the wall's places differed, from each other's: 8 s on 16 vCPUs (Intel Xeon).", "r²SCAN+rVV10 elastic bands of one step of the wall, in our DFT code, with starts or steps proposed by the learned potential PET-MAD, 7 runs (216 atoms): 1,098 to 3,354 s each on 16 vCPUs (AMD EPYC, Intel Xeon).", "r²SCAN+rVV10 single points in our DFT code, with a search for lower electronic states, 2 runs (216 atoms): 410 to 1,534 s each on 16 vCPUs (AMD EPYC, Intel Xeon).", "r²SCAN relaxation of the unit cell in our DFT code, with starts or steps proposed by the learned potential PET-MAD, and its Berry phases (4 atoms): 23 s on 8 vCPUs (AMD EPYC).", "r²SCAN single points in our DFT code, with a search for lower electronic states, 2 runs (216 atoms): 437 to 839 s each on 16 vCPUs (AMD EPYC).", "PBEsol relaxation of the unit cell in our DFT code, with starts or steps proposed by the learned potential PET-MAD, and its Berry phases (4 atoms): 19 s on 8 vCPUs (AMD EPYC).", "PBEsol single points in our DFT code, with a search for lower electronic states, 2 runs (216 atoms): 432 to 1,155 s each on 16 vCPUs (Intel Xeon).", "LDA relaxation of the unit cell in our DFT code, with starts or steps proposed by the learned potential PET-MAD, and its Berry phases (4 atoms): 22 s on 8 vCPUs (AMD EPYC).", "LDA single points in our DFT code, with a search for lower electronic states, 2 runs (216 atoms): 385 to 1,684 s each on 16 vCPUs (AMD EPYC, AMD EPYC 9755).", "HSE06 relaxation of the unit cell in our DFT code, with starts or steps proposed by the learned potential PET-MAD (4 atoms): 25 s on 8 vCPUs (AMD EPYC).", "HSE06 single points in our DFT code, with a search for lower electronic states (216 atoms): 5,694 s on 32 vCPUs (AMD EPYC).", "HSE06 single points in our DFT code, with a search for lower electronic states (216 atoms): 379 s on one H100."]}